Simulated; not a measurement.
{"step": "O–H → H on another O, sought towards the channel's middle, in a cell of charge +1", "site": "one of the stack's own O atoms", "place": "1.1 Å into the amorphous HfO₂ from interface 1, amorphous In₃GaZn₂O₈ under amorphous HfO₂", "stack": "amorphous HfO₂ on amorphous In₃GaZn₂O₈", "series": ["a proton's hop in amorphous HfO₂, towards the channel's middle, in a stack of amorphous HfO₂ on amorphous In₃GaZn₂O₈, by its depth at interface 1, amorphous In₃GaZn₂O₈ under amorphous HfO₂"], "model": "The clean cell has 260 atoms and is 11.0 × 11.0 Å in the plane. It repeats 14 Å of amorphous In₃GaZn₂O₈ and 12 Å of amorphous HfO₂, with no vacuum. The periodic stack has 14 Å of amorphous In₃GaZn₂O₈ and 12 Å of amorphous HfO₂, with two abrupt interfaces and no hydrogen. Both glasses were melted and quenched together, with walls to keep their cations from mixing, on the learned potential NEP89, and then annealed on the learned potential PET-MAD, while a restraint kept the layers from polarising along the normal. This one was chosen from 8 that r²SCAN relaxed, by their energies, gaps, built-in fields and odd coordinations. It was quenched as InGaZnO₄, and In then replaced half of the Ga, evenly in depth and on the sites with more neighbours. r²SCAN aged it by keeping whichever of 812 local disturbances lowered it, and relaxed its atoms and its period at a fixed area. The glass rearranged on that replacement, with atoms moving by up to 2.3 Å, so a site may have other neighbours than in the InGaZnO₄ stack. The disorder of so small a cell leaves a built-in field of about 0.4 V/nm in the amorphous In₃GaZn₂O₈, in r²SCAN. It is one model of many possible local structures.", "method": "Plane-wave PAW DFT in our DFT code, with waves that fade out about a cutoff of 510 eV and end at 561, the one k-point (¼, ¼, ¼) and 0.01 eV of Gaussian smearing. A model of springs sketched routes for this step, with its possible partners and the sides from which they meet. A learned potential followed those, and proposed 3 routes. The meta-GGA r²SCAN took a single point at each one's top, and relaxed the ends of the lowest 2, with all atoms free in a fixed lattice. It ran a climbing-image nudged elastic band of five inner images on 1 of them. The screened hybrid HSE06 then relaxed that route's ends and band again. The values in the double range-separated hybrid HISS are single points on HSE06's structures. A charge's periodic images are removed by this study's own solution of Komsa and Pasquarello's model for layered dielectrics. A band edge is the bulk's in the same functional, lined up by the potential in its layer. Every functional's start, top and end were solved with a search for lower electronic states. This is one step at one site of one model, and another mechanism can be lower. The energies have no vibrations, tunnelling or temperature.", "known_errors": "Against 10 measured activation energies of H₂'s reaction with dangling bonds and of the H's loss, with zero-point terms, HSE06 was 0.35 eV off on average (16% of their size). That missed our marks, but beat predicting no change between like cases. The others' mean misses were: HISS 0.36 eV (17%), r²SCAN 0.39 eV (18%). At the Si and Ge of a channel, its barriers counted from H₂ in the gas were on average 0.33 eV too low (21%), and its energies to free an H atom 0.48 eV too high (18%). Some of the measured barriers count from H₂ dissolved in the oxide, which could move that first error by 0.1 eV (6%) either way. Those are all in Si, SiGe, SiC or SiO₂, and no other material's, passivant's or step's energy was checked. In 162 cases drawn at random, a wider search from another seed found a top over 0.1 eV lower in r²SCAN for 11, by up to 1.05 eV (65% of its barrier). In 124 cases, VASP's r²SCAN barrier on the same structures differed by 0.01 eV on average (0.9%).", "notes": ["In r²SCAN the program warned that an end may lie above its minimum, which would make the barrier from it too low.", "The two paths differ in whether In5–O195 and In5–O260 change, so some of the functionals' spread may come from that."], "conventions": "The reaction energy is the end's less the start's. Each is this route's own local minimum, with the reactants or the products side by side, and their lowest form can lie well under it. Atoms keep their numbers in the clean stack, but for added ones and the site's own H, which follow those, and z runs across the layers. Each near atom is given in one periodic image, so a bond may cross the cell's edge. An IAO charge is an atom's charge in our DFT code's intrinsic atomic orbitals. This thin cell's gap is wider than the bulk's, so it can hold a carrier on atoms that it would leave in a thick layer.", "bonds_in_HSE06": {"broken": ["In5–O195", "Zn55–O63", "O109–H261"], "formed": ["Zn55–O84", "Zn55–O229", "O63–H261", "Hf144–O195"]}, "barrier_eV": {"HSE06": 1.12, "HISS": 1.22, "r²SCAN": 1.06}, "reverse_barrier_eV": {"HSE06": 0.47, "HISS": 0.52, "r²SCAN": 0.47}, "reaction_energy_eV": {"HSE06": 0.64, "HISS": 0.7, "r²SCAN": 0.59}, "agreement_of_the_functionals": {"spread_of_the_barrier": "0.16 eV, or 14% of HSE06's barrier", "all_give_the_reaction_energy_one_sign": true}, "paths": {"HSE06": {"distance_along_it_angstrom": [0.0, 0.61, 1.18, 1.69, 2.6, 3.56, 4.39], "uncorrected_energy_eV": [0.0, 0.08, 0.41, 1.12, 0.88, 0.67, 0.66], "lengths_angstrom": {"In5–O195": [2.47, 2.46, 2.44, 2.43, 2.45, 2.57, 3.28], "Zn55–O63": [1.98, 1.99, 2.03, 2.04, 2.19, 2.79, 2.89], "Zn55–O84": [3.11, 3.07, 2.97, 2.86, 2.61, 2.16, 2.11], "Zn55–O229": [3.03, 3.04, 3.0, 2.95, 2.74, 2.36, 2.27], "O63–H261": [2.84, 2.33, 1.77, 1.15, 0.97, 0.96, 0.96], "O109–H261": [0.96, 0.96, 0.99, 1.34, 2.16, 2.89, 2.89], "Hf144–O195": [3.06, 3.05, 3.06, 3.06, 3.04, 2.96, 2.51]}}, "r²SCAN": {"distance_along_it_angstrom": [0.0, 0.88, 1.61, 2.42, 3.01, 3.69, 4.3], "uncorrected_energy_eV": [0.0, -0.01, 0.17, 1.08, 0.92, 0.69, 0.6], "lengths_angstrom": {"In5–O260": [3.03, 2.4, 2.5, 2.5, 2.52, 2.51, 2.43], "Zn55–O63": [1.97, 1.98, 2.01, 2.06, 2.16, 2.45, 2.83], "Zn55–O84": [3.11, 3.09, 3.01, 2.82, 2.63, 2.35, 2.14], "Zn55–O229": [3.0, 2.96, 2.95, 2.86, 2.71, 2.51, 2.28], "O63–H261": [2.79, 2.75, 2.09, 1.15, 0.99, 0.97, 0.96], "O109–H261": [0.96, 0.97, 0.97, 1.36, 1.92, 2.51, 2.9], "Hf144–O195": [3.01, 2.56, 2.56, 2.56, 2.55, 2.54, 2.51]}}}, "hydrogen's_vibrations_in_r²SCAN": {"moving_atoms_with_all_others_held": ["H261"], "harmonic_modes_per_cm": {"start": [526, 808, 3652], "top": ["574i", 1236, 1604], "end": [594, 682, 3637]}, "zero_point_energy_to_add_eV": {"barrier": {"H": -0.133, "D": -0.094}, "reverse_barrier": {"H": -0.128, "D": -0.091}, "reaction_energy": {"H": -0.005, "D": -0.003}}}, "rates": {"about": "Estimates as (kT/h) exp(−barrier/kT), with any zero-point term above, and with no entropy or tunnelling. They are for atoms that already lie as at that end, so the supply of a reactant isn't in them. A barrier under 0.15 eV has none, nor has a path with no top between its ends, or an end that is held or that lies over a dip. The isotope ratio is from the harmonic partition functions of the modes above. An error of 0.1 eV is a factor of 18 at 125 °C, and of 6 at 400 °C.", "forward at 125 °C": {"log10_per_second": {"HSE06": 0.4, "HISS": -0.8, "r²SCAN": 1.2}, "spread_in_decades": 2.0, "rate_over_that_with_D_for_every_moving_H": 3.7}, "forward at 400 °C": {"log10_per_second": {"HSE06": 5.8, "HISS": 5.0, "r²SCAN": 6.2}, "spread_in_decades": 1.2, "rate_over_that_with_D_for_every_moving_H": 2.4}, "reverse at 125 °C": {"log10_per_second": {"HSE06": 8.6, "HISS": 8.0, "r²SCAN": 8.6}, "spread_in_decades": 0.6, "rate_over_that_with_D_for_every_moving_H": 3.6}, "reverse at 400 °C": {"log10_per_second": {"HSE06": 10.6, "HISS": 10.2, "r²SCAN": 10.6}, "spread_in_decades": 0.4, "rate_over_that_with_D_for_every_moving_H": 2.4}}, "electrons_in_HSE06": {"gap of amorphous In₃GaZn₂O₈, eV": 2.26, "start": {"iao_charges": {"H261": 0.36, "O63": -1.0, "O109": -0.88}}, "top": {"iao_charges": {"H261": 0.33, "O63": -0.97, "O109": -0.95}}, "end": {"iao_charges": {"H261": 0.35, "O63": -0.79, "O109": -0.95}}}, "ends_in_HSE06": {"start": [{"atom": "H261", "bonds_angstrom": {"O109": 0.961}}, {"atom": "O63", "bonds_angstrom": {"Zn55": 1.978, "Hf147": 2.078, "In28": 2.128}, "bond_angles_degrees": [117.0, 118.1, 122.5]}, {"atom": "O109", "bonds_angstrom": {"H261": 0.961, "Zn60": 2.138, "Hf171": 2.155, "Hf147": 2.764}, "bond_angles_degrees": [70.3, 97.2, 101.0, 102.9, 115.8, 154.3]}], "end": [{"atom": "H261", "bonds_angstrom": {"O63": 0.959}}, {"atom": "O63", "bonds_angstrom": {"H261": 0.959, "In28": 2.145, "Hf147": 2.202}, "bond_angles_degrees": [103.0, 111.8, 123.5]}, {"atom": "O109", "bonds_angstrom": {"Hf171": 1.975, "Zn60": 2.008, "Hf147": 2.289}, "bond_angles_degrees": [79.3, 127.2, 147.0]}]}, "near_atoms_in_HSE06_angstrom": {"start": {"H261": [-0.9, -0.91, 0.21], "O63": [1.08, 0.91, -0.71], "O109": [-1.21, -0.45, 1.0], "Hf147": [-0.29, 2.07, 0.33], "Zn55": [1.88, -0.73, 0.05], "O182": [0.72, -2.31, 0.3], "O259": [-1.65, 1.42, -1.14], "Zn58": [-0.74, 0.29, -2.49], "O136": [1.53, -0.36, 1.99], "Zn60": [-2.83, 0.74, 0.28], "Hf171": [-0.08, -1.48, 2.53], "O89": [0.94, 2.27, 1.92], "O82": [-1.67, -1.4, -2.19], "In15": [-0.16, -2.81, -1.58], "O242": [-2.02, 2.26, 1.37], "In28": [2.05, 1.81, -2.38], "O132": [0.83, 0.35, -3.56], "O250": [2.05, -1.97, -2.78], "O91": [-0.23, 3.9, -0.36], "O237": [-1.8, -3.58, -0.46], "O210": [3.7, 1.83, 0.81], "O104": [3.9, 0.78, -2.06], "O255": [-3.01, -0.39, 3.39], "O229": [4.28, -0.36, 1.86], "O195": [1.1, -4.51, -1.15], "O84": [3.37, -3.13, 1.37], "In5": [2.32, -3.92, -3.21], "Hf144": [-1.54, -5.48, 0.05]}, "top, those over 0.1 Å from the start": {"H261": [0.0, 0.0, 0.0], "O63": [0.81, 0.55, -0.6], "O109": [-0.94, -0.25, 0.93], "Hf147": [-0.4, 2.11, 0.41], "Zn55": [2.04, -0.89, 0.14], "O136": [1.63, -0.4, 2.02], "Zn60": [-2.7, 0.59, 0.35], "Hf171": [-0.1, -1.41, 2.41], "O104": [3.79, 0.78, -2.02]}, "end, those over 0.1 Å from the start": {"H261": [0.97, 0.13, -0.95], "O63": [1.2, 1.01, -0.66], "O109": [-1.09, -0.16, 1.06], "Hf147": [-0.45, 1.95, 0.46], "Zn55": [2.37, -1.3, 0.61], "O182": [0.73, -2.36, 0.4], "Zn58": [-0.84, 0.28, -2.57], "Zn60": [-2.81, 0.55, 0.32], "Hf171": [-0.22, -1.34, 2.38], "O242": [-2.18, 2.3, 1.37], "O91": [-0.34, 3.78, -0.36], "O229": [4.14, -0.42, 1.74], "O195": [0.75, -4.65, -0.86], "O84": [3.33, -3.05, 1.32], "In5": [2.25, -3.77, -3.63], "Hf144": [-1.44, -5.46, 0.07]}}, "other_routes_in_r²SCAN": ["Its end relaxed to the start's bonds, or most of the way."], "run_times": ["r²SCAN relaxation in our DFT code (260 atoms): 135 s on 16 vCPUs (AMD EPYC).", "r²SCAN single point with a search for lower states in our DFT code, 4 runs (260 to 261 atoms): 209 to 290 s each on 32 vCPUs (AMD EPYC, Intel Xeon).", "sketches of the reaction's routes from a model of springs: 5 s on 2 vCPUs (AMD EPYC).", "searches for saddles and their ends with a learned potential, and not DFT (261 atoms): 14 s on one shared H100.", "r²SCAN single point in our DFT code, 3 runs (261 atoms): 80 to 93 s each on 16 vCPUs (AMD EPYC).", "r²SCAN relaxation of a reaction's end in our DFT code, 4 runs (261 atoms): 176 to 376 s each on 16 vCPUs (AMD EPYC).", "r²SCAN elastic band in our DFT code (261 atoms): 942 s on 32 vCPUs (AMD EPYC).", "HSE06 relaxation in our DFT code (260 atoms): 35 s on one H200.", "HSE06 single point with a search for lower states in our DFT code (260 atoms): 1,199 s on 32 vCPUs (AMD EPYC).", "HSE06 relaxation of a reaction's end in our DFT code (261 atoms): 26 s on one H100.", "HSE06 relaxation of a reaction's end in our DFT code (261 atoms): 488 s on 32 vCPUs (AMD EPYC).", "HSE06 elastic band in our DFT code (261 atoms): 131 s on one H200.", "HSE06 single point with a search for lower states in our DFT code (261 atoms): 71 s on one H100.", "HSE06 single point with a search for lower states in our DFT code, 2 runs (261 atoms): 59 to 62 s each on one H200.", "HISS single point with a search for lower states in our DFT code, 3 runs (261 atoms): 78 to 84 s each on one H200.", "HISS single point with a search for lower states in our DFT code (260 atoms): 1,479 s on 32 vCPUs (AMD EPYC).", "r²SCAN displacements of hydrogen in our DFT code, 3 runs (261 atoms): 325 to 541 s each on 16 vCPUs (AMD EPYC, Intel Xeon)."]}